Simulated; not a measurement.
{"material": "amorphous Si₇₀La₂₁Al₉ oxynitride with 60% N", "family": "silicate glasses and oxynitrides", "design": {"base": "Si", "second": "Al", "second_percent": 9, "third": "La", "third_percent": 21, "fourth": null, "fourth_percent": 0, "nitrogen": 60}, "nominal_atomic_percent": {"Al": 3.71, "La": 8.67, "N": 35.24, "O": 23.49, "Si": 28.89}, "method": "One cell of this glass, which learned potentials quenched from the melt and DFT then relaxed. One cell's values scatter about the glass's. Springs kept the hot anions from pairing. So fast a quench leaves more disorder than a real glass has, and the composition may really crystallise or unmix. VASP then calculated the cells in r²SCAN+rVV10 at one k-point, without spin. A cell counts as relaxed if no force is over 0.15 eV/Å. A learned potential proposes how the ions follow a strain or a field, and directions in which it slides are pinned. That can leave one cell's modulus a fifth too high. The moduli are Voigt's averages, an upper bound. Neighbours are counted within 1.32 times the cation's usual distance to its three nearest anions, and their means are over the cations. The mean bond length averages each kind of bond's median. The formation energy is from the elements' crystals and molecules, whose runs had their own cutoff and k-meshes, with no correction. The electrons' responses are plain r²SCAN's. The spectrum is of independent electrons on a finer mesh, with the empty bands raised by HSE06's shift. Tauc's line is fitted where α is 30,000 to 200,000 per cm, and no gap is given where it ends well below the cells' lowest transitions. The index is at 633 nm, from ε∞ in a finite field, with that spectrum's dispersion.", "check_against_measurements": {"summary": "Against measurements on dense films and bulk glasses of oxides and oxynitrides, this method's mean error, and its root-mean-square error in a change, were: density 1% low and 5% (45 cases); Young's modulus 18% low and 21% (29 cases); index 1% high and 3% (34 cases); dielectric constant κ 3% low and 37% (76 cases); Tauc gap 13% low and 23% (31 cases, and 1 with no value). Over amorphous materials of all sorts, they were 1% high and 2% for 50 bond lengths, and 1% high and 13% for 53 coordination numbers. No formation energy or thermal conductivity was compared.", "properties": {"density": {"bar": "met", "least_change_taken_as_resolved": "12%"}, "Young's modulus": {"bar": "missed, with an error in a change of 21% (23% among films), against a bar of 11% and 64% for predicting no change", "least_change_taken_as_resolved": "26%"}, "refractive index": {"bar": "missed, with an error in a change of 4.1% among films, against a bar of 3.5% and 19% for predicting no change", "least_change_taken_as_resolved": "7%"}, "dielectric constant κ": {"bar": "missed, with an error in a change of 37% (45% among films), against a bar of 15% and 90% for predicting no change", "least_change_taken_as_resolved": "57%"}, "Tauc gap": {"bar": "missed, with an error in a change of 23%, against a bar of 9% and 39% for predicting no change", "least_change_taken_as_resolved": "26%"}, "mean bond length": {"bar": "missed, with an error in a change of 2.7% among films, against a bar of 2% and 22% for predicting no change", "least_change_taken_as_resolved": "4%"}, "mean coordination number": {"bar": "missed, with an error in a change of 13% (15% among films), against a bar of 10% and 69% for predicting no change", "least_change_taken_as_resolved": "17%"}}}, "atoms_in_the_cell": {"Al": 3, "La": 9, "N": 34, "O": 23, "Si": 28}, "density_g_per_cm3": 3.999, "youngs_modulus_gpa": 137.654, "mean_coordination": 4.7, "mean_bond_length_angstrom": 2.029, "formation_energy_ev_per_atom": -1.987, "static_dielectric_constant": 12.148, "refractive_index": 2.008, "tauc_gap_ev": 4.199, "bulk_modulus_gpa": 109.158, "shear_modulus_gpa": 53.362, "electronic_dielectric_constant": 3.906, "hse06_gap_between_levels_at_gamma_ev": 3.621, "failures": [], "structure_from_the_learned_potential": {"cubic_cell_side_angstrom": 10.75, "positions_angstrom": {"Al": [[10.339, 8.087, 9.132], [0.77, 7.471, 6.136], [8.638, 6.495, 7.483]], "La": [[0.759, 5.024, 8.678], [8.755, 2.435, 9.98], [3.883, 10.106, 6.092], [1.022, 1.239, 2.64], [2.842, 6.503, 0.961], [7.577, 6.832, 3.799], [8.727, 9.918, 1.919], [5.763, 4.629, 0.218], [3.461, 4.368, 5.903]], "N": [[3.124, 5.729, 3.903], [9.263, 10.33, 6.194], [9.336, 3.142, 5.612], [1.191, 3.193, 7.111], [1.222, 4.0, 4.64], [5.374, 9.395, 8.79], [10.656, 9.822, 3.746], [0.808, 7.804, 10.638], [9.944, 7.732, 2.172], [4.169, 8.061, 10.667], [1.957, 8.81, 2.24], [6.339, 6.565, 9.788], [2.165, 4.188, 0.183], [7.263, 1.218, 5.349], [3.35, 0.173, 4.069], [4.301, 1.762, 10.488], [4.643, 2.295, 5.179], [1.165, 9.351, 6.147], [10.078, 5.218, 0.513], [3.901, 3.5, 8.715], [2.744, 8.805, 8.238], [5.576, 1.261, 7.678], [10.64, 9.76, 8.598], [4.926, 7.105, 2.215], [9.002, 7.568, 10.249], [3.288, 1.956, 2.242], [5.767, 1.646, 2.465], [4.497, 10.034, 1.759], [7.669, 3.522, 1.222], [6.879, 8.644, 0.957], [10.08, 1.55, 8.153], [0.677, 7.003, 4.376], [8.712, 1.638, 3.068], [10.404, 7.004, 7.606]], "O": [[7.936, 10.736, 8.555], [1.067, 5.261, 2.303], [6.492, 9.856, 6.478], [7.33, 7.649, 7.644], [6.532, 3.017, 9.448], [4.677, 7.047, 7.623], [0.423, 1.305, 5.162], [2.234, 6.546, 6.732], [8.247, 5.714, 5.901], [5.538, 6.361, 4.796], [7.602, 6.062, 1.237], [1.541, 2.146, 9.593], [2.511, 10.103, 10.425], [8.82, 4.642, 8.003], [3.873, 8.454, 4.203], [2.672, 6.183, 9.208], [10.732, 2.813, 1.291], [0.218, 10.447, 0.919], [7.645, 9.331, 4.149], [6.781, 3.529, 6.483], [8.88, 5.008, 3.19], [7.746, 0.989, 0.701], [1.985, 0.554, 7.646]], "Si": [[0.021, 10.358, 5.303], [8.676, 4.82, 1.632], [3.733, 9.252, 9.636], [8.291, 4.197, 6.503], [1.369, 9.773, 7.79], [4.488, 1.085, 1.343], [5.11, 2.339, 9.006], [0.433, 8.278, 3.217], [0.992, 1.826, 8.1], [10.167, 7.048, 0.666], [1.35, 9.333, 0.613], [0.707, 4.22, 1.094], [7.438, 7.32, 0.096], [2.929, 2.929, 10.034], [6.397, 10.504, 8.015], [9.467, 0.02, 7.874], [4.292, 1.629, 3.626], [4.365, 6.854, 3.799], [0.365, 2.984, 5.634], [8.523, 2.06, 4.618], [3.392, 9.569, 3.01], [5.955, 7.616, 8.519], [3.092, 7.121, 7.999], [6.023, 2.093, 6.145], [1.442, 5.5, 3.884], [7.706, 10.272, 5.429], [5.215, 8.508, 1.214], [7.396, 1.989, 1.974]]}}, "structure_relaxed_by_dft": {"cubic_cell_side_angstrom": 10.714, "positions_angstrom": {"Al": [[10.324, 8.054, 9.107], [0.779, 7.446, 6.126], [8.622, 6.477, 7.471]], "La": [[0.79, 5.011, 8.643], [8.742, 2.471, 9.946], [3.861, 10.137, 6.101], [1.014, 1.234, 2.657], [2.847, 6.455, 1.013], [7.556, 6.817, 3.779], [8.694, 9.901, 1.894], [5.706, 4.67, 0.171], [3.488, 4.362, 5.86]], "N": [[3.093, 5.715, 3.829], [9.221, 10.257, 6.188], [9.298, 3.155, 5.589], [1.193, 3.192, 7.071], [1.229, 3.958, 4.578], [5.349, 9.362, 8.763], [10.614, 9.786, 3.734], [0.826, 7.756, 10.609], [9.895, 7.703, 2.169], [4.178, 8.004, 10.64], [1.951, 8.76, 2.243], [6.361, 6.56, 9.715], [2.169, 4.171, 0.22], [7.25, 1.213, 5.328], [3.311, 0.159, 4.062], [4.282, 1.753, 10.45], [4.613, 2.257, 5.184], [1.171, 9.328, 6.137], [10.022, 5.178, 0.491], [3.874, 3.486, 8.668], [2.744, 8.762, 8.21], [5.556, 1.256, 7.654], [10.614, 9.735, 8.599], [4.952, 7.101, 2.241], [8.992, 7.551, 10.212], [3.274, 1.941, 2.251], [5.745, 1.619, 2.479], [4.471, 9.997, 1.763], [7.587, 3.529, 1.23], [6.868, 8.629, 0.945], [10.031, 1.546, 8.123], [0.655, 6.97, 4.375], [8.682, 1.628, 3.037], [10.39, 6.977, 7.587]], "O": [[7.901, 10.684, 8.539], [1.021, 5.273, 2.278], [6.446, 9.829, 6.45], [7.349, 7.675, 7.603], [6.513, 3.035, 9.395], [4.693, 7.027, 7.561], [0.383, 1.296, 5.143], [2.242, 6.501, 6.704], [8.206, 5.72, 5.884], [5.496, 6.253, 4.799], [7.584, 6.06, 1.224], [1.494, 2.193, 9.567], [2.515, 10.054, 10.393], [8.781, 4.626, 7.986], [3.869, 8.413, 4.224], [2.717, 6.148, 9.181], [10.672, 2.795, 1.284], [0.224, 10.407, 0.917], [7.61, 9.297, 4.121], [6.737, 3.535, 6.444], [8.843, 4.985, 3.183], [7.7, 1.002, 0.665], [1.99, 0.564, 7.65]], "Si": [[0.007, 10.307, 5.292], [8.631, 4.796, 1.619], [3.734, 9.196, 9.614], [8.252, 4.196, 6.475], [1.371, 9.74, 7.783], [4.472, 1.075, 1.341], [5.094, 2.337, 8.973], [0.419, 8.243, 3.213], [0.977, 1.835, 8.069], [10.141, 7.013, 0.668], [1.353, 9.283, 0.616], [0.686, 4.203, 1.083], [7.433, 7.312, 0.08], [2.916, 2.924, 10.005], [6.368, 10.469, 7.993], [9.429, 0.01, 7.861], [4.28, 1.601, 3.627], [4.353, 6.82, 3.804], [0.358, 2.981, 5.603], [8.5, 2.066, 4.584], [3.374, 9.514, 3.021], [5.962, 7.615, 8.457], [3.114, 7.089, 7.96], [6.01, 2.078, 6.125], [1.412, 5.476, 3.86], [7.673, 10.231, 5.413], [5.211, 8.485, 1.216], [7.356, 1.983, 1.961]]}}, "run_times": ["melt and quench on the learned potential PET-MAD-S 1.6 (with VASP's single points, to correct its pressure), 6 runs (97 to 104 atoms): 5,345 to 9,428 s each on 4 vCPUs (AMD EPYC, Intel Xeon).", "r²SCAN+rVV10 relaxation in VASP, 6 runs (97 to 104 atoms): 480 to 593 s each on 16 vCPUs (AMD EPYC, Intel Xeon).", "r²SCAN response to a field in VASP, 4 runs (97 to 104 atoms): 949 to 1,945 s each on 16 vCPUs (AMD EPYC, Intel Xeon).", "r²SCAN+rVV10 force constants in VASP, 4 runs (97 to 104 atoms): 498 to 969 s each on 16 vCPUs (AMD EPYC, Intel Xeon).", "r²SCAN+rVV10 elastic constants in VASP, 6 runs (97 to 104 atoms): 885 to 2,642 s each on 16 vCPUs (AMD EPYC, Intel Xeon).", "HSE06 levels in VASP, 4 runs (97 to 104 atoms): 226 to 318 s each on 16 vCPUs (AMD EPYC).", "r²SCAN optical spectrum in VASP, 4 runs (97 to 104 atoms): 563 to 1,100 s each on 16 vCPUs (AMD EPYC, Intel Xeon)."]}